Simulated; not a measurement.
{"formula": "BaCaIn2Cl6", "space_group": "R3", "property": "band gap", "method": {"name": "HSE06, without phonons or spin–orbit coupling, but for the values that name the coupling", "program": "dft"}, "notes": ["Coordinates of k are in the reciprocal axes of the conventional cell."], "caution": "The crystal's structure or ground state is in some doubt; see the notes after the results.", "values": {"band_gap_eV": 4.02, "gap_type": "indirect", "valence_top_at": "zone-boundary point k = (0, 0, 1.5)", "conduction_bottom_at": "zone-boundary point k = (0, 0.5, 1)", "least_direct_gap_eV": 4.16, "least_direct_gap_at": "zone-boundary point k = (0, 0, 1.5)", "band_gap_with_spin_orbit_eV": 3.98}, "structure": {"cell": {"a": 7.941, "c": 16.888}, "sites": [["Ba", "3a", 0, 0, 0], ["Ca", "3a", 0, 0, 0.4811], ["In", "3a", 0, 0, 0.2446], ["In", "3a", 0, 0, 0.7521], ["Cl", "9b", 0.0782, 0.3439, 0.5475], ["Cl", "9b", 0.0845, 0.6793, 0.0379]], "relaxed_in": "r²SCAN+rVV10", "starting_structure": "a calculated one from the Alexandria database"}, "ground_state": {"method": "r²SCAN+rVV10", "program": "dft", "energy_above_hull_meV_per_atom": 85, "band_gap_eV": 3.5, "magnetic_order": "none"}, "notes_on_the_results": {"notes": ["The gap with spin–orbit coupling is HSE06's, less the 0.04 eV that the coupling takes from the gap in r²SCAN on this structure.", "The remaining notes are on the crystal's structure and ground state.", "The crystal's relaxation moved far from the starting structure."], "on_the_method": {"known_error": "In our tests on ten ionic halides to which it gave 4 to 6 eV, HSE06 was 1.1 to 2.6 eV narrower than the measured band gap."}}, "run_times": {"this_property": ["HSE06 single point with band energies (10 atoms, 3×3×3 k-mesh, bands at 4 k-points): 17 s on 16 vCPUs (Intel Xeon).", "r²SCAN single point, 2 runs (10 atoms): 6 s (50 k-points) and 15 s (5×5×5 k-mesh) on 4 vCPUs (Intel Xeon).", "r²SCAN single point with band energies, 2 runs (10 atoms, 50 k-points): 13 s (bands at 26 k-points) and 20 s (bands at 48 k-points) on 4 vCPUs (Intel Xeon).", "r²SCAN+SOC single point with band energies (10 atoms, 50 k-points, with a search for the band edges over many further k-points): 26 s on 16 vCPUs (Intel Xeon).", "Together these used 15 vCPU-minutes.", "Of these, the runs added for a study of the band edges with spin–orbit coupling (methods run: r²SCAN, r²SCAN+SOC) used 11 vCPU-minutes.", "A calculation may also rest on runs that weren't added for it."]}}